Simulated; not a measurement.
{"formula": "ZnAl2O4", "space_group": "Fd-3m", "property": "the elastic constants, and the bulk, shear and Young's moduli", "method": {"name": "small strains, starting from the crystal as relaxed in revPBE", "program": "our DFT code", "run_in": "revPBE", "as_run": ["Our DFT code strained the relaxed crystal, in revPBE."], "in_general": "The cell is strained slightly along each independent direction, its atoms are relaxed, and the elastic constants are read from the stresses, in the ground state's own method and magnetic order. The moduli are Hill's means for a dense polycrystal at 0 K. They say how a perfect crystal gives at first, and nothing of when it yields or breaks. Our DFT code, VASP or ABINIT gives the forces and stresses, and our own scripts fit the constants to them. Outside our DFT code they also relax the atoms, and they correct VASP's stress for its cutoff."}, "notes": ["Our DFT code strained the relaxed crystal, in revPBE."], "values": {"bulk_modulus_in_GPa": 179, "shear_modulus_in_GPa": 97, "Young's_modulus_in_GPa": 247}, "structure": {"origin_choice": 2, "cell": {"a": 8.224}, "sites": [["Zn", "8a", 0.125, 0.125, 0.125], ["Al", "16d", 0.5, 0.5, 0.5], ["O", "32e", 0.2644, 0.2644, 0.2644]], "relaxed_in": "revPBE", "starting_structure": "a measured one from the Crystallography Open Database"}, "notes_on_the_results": {"notes": ["Elastic constants in GPa (atoms relaxed under strains of about 1%): C₁₁ = 261, C₁₂ = 138, C₄₄ = 133.", "A polycrystal, by Hill's mean: bulk modulus 179 GPa, shear modulus 97.5 GPa, Young's modulus 247 GPa, Poisson's ratio 0.27."]}, "run_times": {"this_calculation": ["Our DFT code, revPBE relaxation in a fixed cell for the elastic constants, 3 runs (14 atoms, 5×5×5 k-mesh): from 3 s (1 step) to 24 s (6 steps) on 4 vCPUs (AMD EPYC), summing to 47 s."]}}